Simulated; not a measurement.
{"formula": "Y2CuSb4", "space_group": "P-4m2", "property": "optical response and colour of a metal", "method": {"name": "r²SCAN+rVV10", "program": "dft", "known_error": "In our tests on 21 metals, its reflectance near 633 nm missed the measured one by 4 percentage points in the median, but by 19 to 28 in copper, TiN and AuAl₂, and in an earlier test by 38 in VN."}, "notes": ["The spectrum is that of independent particles, without local fields or spin–orbit coupling. The free electrons' damping isn't calculated, but taken as 0.1 eV. The transitions between bands are smeared by 0.1 eV, and their lifetimes, which would smooth peaks and dips, are left out.", "A reflectance is a flat surface's at normal incidence, and the colour is that of its mirror reflection in daylight. They and ε are means over polarisations. The film is free-standing and has that mean ε, and the sunlight is AM1.5G. The sphere is far smaller than the wavelength, and a value for a range is a mean over photon energy. The dip is the lowest clear local minimum from 390 to 750 nm, and its place is only rough.", "The lowest plasmon is taken as the first energy at which ε₁ rises through zero with an ε₂ under 2, or under 5 if that zero is sharp. The strongest peak of energy loss can lie far higher. Over 8 eV ε₁ often grazes zero, so the plasmon can be many eV wide, and another zero could have counted. Its energy hasn't been tested against measurement."], "structure": {"cell": {"a": 4.305, "c": 9.433}, "sites": [["Y", "2g", 0, 0.5, 0.2367], ["Cu", "1a", 0, 0, 0], ["Sb", "1c", 0.5, 0.5, 0.5], ["Sb", "1d", 0, 0, 0.5], ["Sb", "2g", 0, 0.5, 0.8591]], "relaxed_in": "r²SCAN+rVV10", "starting_structure": "a calculated one from the Alexandria database"}, "values": {"unscreened_plasma_energy_of_free_electrons_eV": 5.18, "least_unscreened_plasma_energy_over_polarisations_eV": 2.17, "polarisation_of_plasmon_and_onset": "across c", "lowest_plasmon_eV": 15.22, "interband_onset_eV": null, "reflectance_percent": {"450 nm": 42, "550 nm": 42, "633 nm": 49, "650 nm": 51}, "permittivity_at_633_nm": {"ε1": 1.3, "ε2": 9.5}, "dip_in_reflectance": {"wavelength_nm": 480, "reflectance_percent": 42}, "interband_ε2": {"0.5 eV": 27, "0.75 eV": 19, "1 eV": 22, "1.25 eV": 21, "1.5 eV": 12, "2 eV": 9.3, "3 eV": 14, "5 eV": 8.1}, "colour_CIELAB": {"L*": 72, "a*": 3, "b*": 2, "C*": 3}, "sunlight_absorbed_by_an_opaque_piece_percent": 43, "daylight_through_a_10_nm_film_percent": 37, "width_of_hyperbolic_range_eV": 0.21, "absorption_of_a_small_sphere_in_water_um2_per_um3": {"400 to 700 nm": 17, "700 to 1350 nm": 5.8}, "mean_interband_ε2_from_800_to_2500_nm": 19}, "ground_state": {"method": "r²SCAN+rVV10", "program": "dft", "energy_above_hull_meV_per_atom": 7, "magnetic_order": "none"}, "notes_on_the_results": {"notes": ["The free electrons' plasma energy is 5.18 eV (6.2 across c and 2.2 along c). The plasmon is given for light polarised across c, where the crystal conducts best. That polarisation's ε₁ first rises through zero at 2.22 eV, but with an ε₂ of 9.4 that is too damped to count as a plasmon. The lowest zero that is sharp, or has little loss, is the plasmon at 15.22 eV.", "Up to 8 eV, the mean ε₂ of the transitions between bands has a local peak of 16 at 3.7 eV. For light polarised across c, the ε₂ of the transitions between bands is already over 1 at 0.3 eV, the lowest energy that is looked at, so no onset is given. A clear window, in which it stays under 1 just above the plasmon, is looked for only where the plasmon lies under 5 eV.", "At 633 nm, by axis, ε is −4.3 + 8.7i across c and 12 + 11i along c. Depending on the polarisation, it reflects 53% across c and 40% along c, a contrast of 13 points.", "The absorption of a small sphere of it in water has no strong, clear peak between 0.5 and 5 eV, but rises to 66 μm² per μm³ by 5 eV. The sphere's plasmon needs ε₁ near −3.5 and a small ε₂.", "From 0.64 eV to 0.85 eV the crystal is hyperbolic: ε₁ is negative for one polarisation and positive for another, and in both larger in size than ε₂. The loss matters least at 0.75 eV, where ε is −66 + 29i across c and 21 + 17i along c. Its lower end is set by the positive ε₁, and just beyond it ε is 14 + 15i along c. Its upper end is set by the positive ε₁, and just beyond it ε is 23 + 24i along c."]}, "run_times": {"this_property": ["r²SCAN+rVV10 single point with independent-particle optics (7 atoms, 384 k-points, 192-point k-mesh for the optics, 112 bands, k·p interpolation between the k-points): 79 s on 4 vCPUs (AMD EPYC)."]}}